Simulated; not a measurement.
{"series": "Ag on Sb's site in different crystals", "what_changes": "the host, in order of its band gap", "about": "These values are gathered from the members' own records, and the series may have further members that aren't given here. A pair of members is compared in the methods that have both. The methods disagree on it if two put it in opposite orders, each by more than any stated margin, and it's otherwise too close to tell if one is within that margin. Signs are counted likewise. A percentage is null where the mean size is within the margin. Agreement between methods doesn't show that they're right.", "quantities": [{"quantity": "the donor level, at which it stops being positive, in eV below the conduction-band bottom", "methods_and_checks": ["Each member is one guest atom in a supercell at one k-point, corrected for the cell's size, and usually by a larger cell in r²SCAN, which in narrow gaps has four. With VASP its structures were searched for in PBEsol and relaxed in r²SCAN, with rVV10 where that is named. The hybrids HSE06 and DD-RSH-CAM, in our DFT code, start mainly from those and from each other's, and r²SCAN's levels are set against HSE06's band edges, so the three aren't independent. Spin–orbit coupling is left out. Where an element has several sites, members may be on different ones. A value that isn't settled is left out, and the members' own records have further doubts. On 104 measured levels r²SCAN was 14% of the gap off on average, which passed our mark. It missed on 3d metals on a site and in Ge. On 105 measured levels HSE06 was 13% of the gap off on average, which passed our mark. It missed on 3d metals on a site, on interstitials and in Ge. On 98 measured levels DD-RSH-CAM was 16% of the gap off on average, which passed our mark. It missed on 3d metals on a site, on interstitials, in Ge, on single acceptors, on interstitial hydrogen and on 3d metals. The tests of the method as it's run here weren't blind: the calculation, and our rules for which values count, were refined after results on those cases had been seen, though nothing was fitted to them. In earlier blind tests against measurement, all three passed our mark on hydrogen and missed it on single donors, and r²SCAN passed it on 3d metals and missed it on single acceptors. A level in the gap is never negative, so the tally of signs says nothing here."], "members": [{"member": "Sb2Te3 (R-3m)", "note": "None is counted, though there may be one, in each method."}, {"member": "BiSbTe3 (P2/m)", "note": "None is counted, though there may be one, in each method."}, {"member": "Sb2Se3 (Pnma)", "note": "It was also given starting structures that our other runs suggested, which other members may have lacked.", "r²SCAN+rVV10": 1.21, "HSE06": 1.28, "DD-RSH-CAM": 1.28}, {"member": "Sb2S3 (Pnma)", "note": "It is (+2/0) in r²SCAN+rVV10.", "r²SCAN+rVV10": 1.48, "HSE06": 1.56, "DD-RSH-CAM": 1.62}], "agreement": {"margin": 0.05, "all methods": {"on_each_member's_sign": {"agree": 2, "disagree": 0}, "on_each_pair's_order": {"agree": 1, "disagree": 0}}, "HSE06 against r²SCAN+rVV10": {"on_each_member's_sign": {"agree": 2, "disagree": 0}, "on_each_pair's_order": {"agree": 1, "disagree": 0}, "mean_difference": 0.075, "mean_absolute_difference_as_percent_of_the_mean_size": 5.6, "mean_absolute_difference_in_changes_between_members_as_percent_of_their_mean_size": 3.7}, "DD-RSH-CAM against r²SCAN+rVV10": {"on_each_member's_sign": {"agree": 2, "disagree": 0}, "on_each_pair's_order": {"agree": 1, "disagree": 0}, "mean_difference": 0.105, "mean_absolute_difference_as_percent_of_the_mean_size": 7.8, "mean_absolute_difference_in_changes_between_members_as_percent_of_their_mean_size": 25.9}}}, {"quantity": "the acceptor level, at which it turns negative, in eV above the valence-band top", "methods_and_checks": ["Each member is one guest atom in a supercell at one k-point, corrected for the cell's size, and usually by a larger cell in r²SCAN, which in narrow gaps has four. With VASP its structures were searched for in PBEsol and relaxed in r²SCAN, with rVV10 where that is named. The hybrids HSE06 and DD-RSH-CAM, in our DFT code, start mainly from those and from each other's, and r²SCAN's levels are set against HSE06's band edges, so the three aren't independent. Spin–orbit coupling is left out. Where an element has several sites, members may be on different ones. A value that isn't settled is left out, and the members' own records have further doubts. On 104 measured levels r²SCAN was 14% of the gap off on average, which passed our mark. It missed on 3d metals on a site and in Ge. On 105 measured levels HSE06 was 13% of the gap off on average, which passed our mark. It missed on 3d metals on a site, on interstitials and in Ge. On 98 measured levels DD-RSH-CAM was 16% of the gap off on average, which passed our mark. It missed on 3d metals on a site, on interstitials, in Ge, on single acceptors, on interstitial hydrogen and on 3d metals. The tests of the method as it's run here weren't blind: the calculation, and our rules for which values count, were refined after results on those cases had been seen, though nothing was fitted to them. In earlier blind tests against measurement, all three passed our mark on hydrogen and missed it on single donors, and r²SCAN passed it on 3d metals and missed it on single acceptors. A level in the gap is never negative, so the tally of signs says nothing here."], "members": [{"member": "Sb2Te3 (R-3m)", "note": "A hydrogen-like model gives it in each method.", "r²SCAN+rVV10": 0.0, "HSE06": 0.0, "DD-RSH-CAM": 0.0}, {"member": "BiSbTe3 (P2/m)", "note": "A hydrogen-like model gives it in each method.", "r²SCAN+rVV10": 0.0, "HSE06": 0.0, "DD-RSH-CAM": 0.0}, {"member": "Sb2Se3 (Pnma)", "note": "It is (0/−2) in HSE06 and DD-RSH-CAM. It was also given starting structures that our other runs suggested, which other members may have lacked.", "r²SCAN+rVV10": 0.23, "HSE06": 0.4, "DD-RSH-CAM": 0.37}, {"member": "Sb2S3 (Pnma)", "note": "It is (0/−2) in HSE06 and DD-RSH-CAM.", "r²SCAN+rVV10": 0.44, "HSE06": 0.54, "DD-RSH-CAM": 0.55}], "agreement": {"margin": 0.05, "all methods": {"on_each_member's_sign": {"agree": 2, "disagree": 0, "too_close_to_tell": 2}, "on_each_pair's_order": {"agree": 5, "disagree": 0, "too_close_to_tell": 1}}, "HSE06 against r²SCAN+rVV10": {"on_each_member's_sign": {"agree": 2, "disagree": 0, "too_close_to_tell": 2}, "on_each_pair's_order": {"agree": 5, "disagree": 0, "too_close_to_tell": 1}, "mean_difference": 0.0675, "mean_absolute_difference_as_percent_of_the_mean_size": 40.3, "mean_absolute_difference_in_changes_between_members_as_percent_of_their_mean_size": 39.4}, "DD-RSH-CAM against r²SCAN+rVV10": {"on_each_member's_sign": {"agree": 2, "disagree": 0, "too_close_to_tell": 2}, "on_each_pair's_order": {"agree": 5, "disagree": 0, "too_close_to_tell": 1}, "mean_difference": 0.0625, "mean_absolute_difference_as_percent_of_the_mean_size": 37.3, "mean_absolute_difference_in_changes_between_members_as_percent_of_their_mean_size": 34.2}}}, {"quantity": "formation energy from the elements at 0 K, with the Fermi level in mid-gap, in eV", "methods_and_checks": ["The guest comes from its element at 0 K, and any atom that it replaces returns to its own, so no compound limits their chemical potentials. The Fermi level is in the middle of HSE06's gap, and each method has its own lowest charge there. The elements have r²SCAN's structures and magnetic orders in each method, but for weak moments and moves worth under 0.05 eV, and any change that r²SCAN found in a larger supercell is added in each. Unless it's noted otherwise, the r²SCAN and rev-vdW-DF2 values are VASP's, shifted by our DFT code's difference from it on single points in r²SCAN. The HSE06 value comes from the same code and supercells as its levels, with no dispersion forces. The rev-vdW-DF2 value comes from single points in VASP on r²SCAN's structures and spins, at each charge within 0.5 eV of the lowest in r²SCAN. HSE06's and rev-vdW-DF2's formation energies haven't been checked against measurements."], "members": [{"member": "Sb2Te3 (R-3m)", "r²SCAN+rVV10": -0.08, "HSE06": -0.34, "rev-vdW-DF2": 0.05}, {"member": "BiSbTe3 (P2/m)", "r²SCAN+rVV10": 0.27, "HSE06": -0.02, "rev-vdW-DF2": 0.43}, {"member": "Sb2Se3 (Pnma)", "note": "It was also given starting structures that our other runs suggested, which other members may have lacked.", "r²SCAN+rVV10": 0.72, "HSE06": 0.55, "rev-vdW-DF2": 0.84}, {"member": "Sb2S3 (Pnma)", "r²SCAN+rVV10": 0.74, "HSE06": 0.53, "rev-vdW-DF2": 0.82}], "agreement": {"margin": 0.1, "all methods": {"on_each_member's_sign": {"agree": 2, "disagree": 0, "too_close_to_tell": 2}, "on_each_pair's_order": {"agree": 5, "disagree": 0, "too_close_to_tell": 1}}, "HSE06 against r²SCAN+rVV10": {"on_each_member's_sign": {"agree": 2, "disagree": 0, "too_close_to_tell": 2}, "on_each_pair's_order": {"agree": 5, "disagree": 0, "too_close_to_tell": 1}, "mean_difference": -0.232, "mean_absolute_difference_as_percent_of_the_mean_size": 51.4, "mean_absolute_difference_in_changes_between_members_as_percent_of_their_mean_size": 14.1}, "rev-vdW-DF2 against r²SCAN+rVV10": {"on_each_member's_sign": {"agree": 3, "disagree": 0, "too_close_to_tell": 1}, "on_each_pair's_order": {"agree": 5, "disagree": 0, "too_close_to_tell": 1}, "mean_difference": 0.122, "mean_absolute_difference_as_percent_of_the_mean_size": 27.1, "mean_absolute_difference_in_changes_between_members_as_percent_of_their_mean_size": 8.6}}}]}